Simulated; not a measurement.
{"formula": "Bi2NiO6", "space_group": "Pnnm", "property": "band gap and magnetic moments under pressure", "method": {"name": "r²SCAN+U (U = 2.4 eV on Ni), from cells of slightly less and more volume with the shape and atoms relaxed, at 0 K", "program": "dft", "known_error": "In our tests of r²SCAN on nine mostly stiff crystals without moments, the gap's dE/d ln V was on average 1.0 eV from the measured one and its dE/dP 7 meV per GPa, though a soft crystal's error per GPa can be many times that, and those tests say nothing of a magnet's slopes."}, "notes": ["The slopes leave out spin–orbit coupling, which can change them.", "The remaining notes are on the crystal's structure and ground state.", "In our tests on oxides of divalent Mn or Ni, the gap in r²SCAN with a U was mostly too narrow, by up to 1.8 eV.", "r²SCAN+U can choose the wrong magnetic order, or give one to a crystal that really has none."], "caution": "Some of these results are doubtful; see the notes after them.", "values": {"gap_slope_with_pressure_meV_per_GPa": 4.5, "gap_slope_with_log_volume_eV": -0.44, "least_direct_gap_slope_with_log_volume_eV": -0.41, "log_moment_slope_with_log_volume": -0.15, "hydrostatic_bulk_modulus_GPa": 97.7}, "structure": {"cell": {"a": 4.893, "b": 5.418, "c": 8.948}, "sites": [["Bi", "4e", 0, 0, 0.1867], ["Ni", "2c", 0, 0.5, 0], ["O", "4g", 0.1968, 0.178, 0], ["O", "8h", 0.2313, 0.6646, 0.1632]], "relaxed_in": "r²SCAN+U (U = 2.4 eV on Ni)", "starting_structure": "a calculated one from the Alexandria database"}, "ground_state": {"method": "r²SCAN+U", "program": "dft", "energy_above_hull_meV_per_atom": 45, "band_gap_eV": 0.23, "band_gap_with_spin_orbit_eV": 0.23, "magnetic_order": "antiferromagnetic"}, "notes_on_the_results": {"notes": ["With 1% less and more volume (steps of 0.01 in ln V), and the shape and atoms relaxed, in the same magnetic order, the pressure changes by +0.99 and −0.96 GPa, which is a bulk modulus of 97.7 GPa. Each 1% of volume changes a by 0.75%, b by 0.15% and c by 0.10%.", "The r²SCAN+U gap changes by +5 meV when squeezed and by −4 meV when stretched, so dE/d ln V is −0.44 eV and dE/dP is 4.5 meV per GPa.", "The least direct gap changes by +4 meV when squeezed and by −4 meV when stretched, so its dE/d ln V is −0.41 eV and its dE/dP is 4.2 meV per GPa.", "The integral of the spin density's size, which is 0.22 μB per atom, changes by +0.16% when squeezed and by −0.15% when stretched, so d ln m/d ln V is −0.15.", "A slope of under 1 eV in the volume is within the method's error, so even its sign is unsure.", "The remaining notes are on the crystal's structure and ground state.", "Another structure of this formula, one from the Materials Project in space group P4_2/mnm, lies 32 meV per atom below the crystal.", "The ground state's band edges weren't searched for again with spin–orbit coupling, so its gap with that may be too wide."]}, "run_times": {"this_property": ["r²SCAN+U relaxation in a fixed cell, 6 runs (36 atoms, 90 k-points, spin-polarised): from 57 s (1 step) to 3.4 min (4 steps) on 16 vCPUs (AMD EPYC), summing to 11 min.", "r²SCAN+U single point with band energies, 3 runs (36 atoms, 90 k-points, bands at 69 k-points, spin-polarised): 1.7 to 3.4 min each on 16 vCPUs, summing to 7.3 min.", "Together these used 4.9 vCPU-hours."]}}